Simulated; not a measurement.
{"formula": "K2UZr2Te6", "space_group": "C2/m", "property": "magnetic ground state among collinear orders", "method": {"name": "r²SCAN+rVV10", "program": "dft", "known_error": "On compounds of Ce, Yb and the actinides in our tests, it told rightly whether a magnet has a net moment or is an antiferromagnet in 29 of 41, and gave moments to 30 of 43 that have no magnetic order. Its competing phases and elements may have used any of our builds. Put on one zero, their energies agreed within 0.13 meV per atom in nine of ten, but about one magnetic run in fifty ended in another state."}, "notes": ["The moments are spins alone, and a site's is that within a sphere whose radius is about 0.4 of its atom's shortest bond.", "The values with spin–orbit coupling rest on a further run, with no atom moved and the spins started along c. All the others leave it out. A small change in an actinide's spin doesn't show that the coupling matters little.", "A partly filled 5f shell has several states in r²SCAN, and a calculation can end in one that is up to 0.1 eV per atom above the lowest, with another gap and another ranking of the magnetic orders. In our tests, r²SCAN's volumes for metals with moments on uranium ran from 4% too small to 7% too large.", "The moments on uranium are the spins alone, without the orbital moment, which opposes the spin and is usually as large or larger. The real moments on uranium, and their order, may be quite different, and in many such metals they vanish.", "DFT can miss strong correlation in the 5f bands of uranium, so the real states at the Fermi level may be quite different.", "r²SCAN+rVV10 can give a metal moments that are too large, or that the real one lacks, and can choose the wrong order."], "caution": "Some of these results are doubtful; see the notes after them.", "structure": {"cell": {"a": 7.279, "b": 12.683, "c": 8.688, "beta": 105.56}, "sites": [["K", "4g", 0, 0.16, 0], ["U", "2c", 0, 0, 0.5], ["Zr", "4h", 0, 0.3323, 0.5], ["Te", "4i", 0.2889, 0, 0.2909], ["Te", "8j", 0.2434, 0.1741, 0.7092]], "relaxed_in": "r²SCAN+rVV10", "starting_structure": "a calculated one from the Alexandria database"}, "values": {"magnetic_order": "antiferromagnetic", "kind_of_order_is_decided_in_this_method": false, "net_moment_μB_per_formula_unit": 0.0, "site_moments_μB": {"U": [2.58, -2.58], "Zr": [0.36, -0.36]}, "with_spin_orbit": {"sizes_of_spin_moments_μB": {"U": 2.43, "Zr": 0.37}}, "without_it_on_the_same_k_points": {"sizes_of_spin_moments_μB": {"U": 2.58, "Zr": 0.36}}, "list_of_orders": [{"order": "the ground state's order (spins opposed in none of the U–U pairs at 7.28 Å, none at 7.31 Å and all at 8.69 Å)", "energy_meV_per_magnetic_atom": -0.3}, {"order": "parallel spins", "energy_meV_per_magnetic_atom": 0}, {"order": "spins opposed in all of the U–U pairs at 7.28 Å, half at 7.31 Å and none at 8.69 Å (no moment on Zr)", "energy_meV_per_magnetic_atom": 8.5}, {"order": "spins opposed in all of the U–U pairs at 7.28 Å, half at 7.31 Å and all at 8.69 Å (no moment on Zr)", "energy_meV_per_magnetic_atom": 8.5}]}, "ground_state": {"method": "r²SCAN+rVV10", "program": "dft", "energy_above_hull_meV_per_atom": 25}, "notes_on_the_results": {"notes": ["By their coarse meshes of k-points, the list's energies can be several meV off.", "The magnetic order is undecided, since the lowest states are too close to rank with confidence. One of them has a net moment of 3.9 μB per formula unit, and the values are for another. Spins are parallel out to 8.47 Å, and opposed in all of the U–U pairs at 8.69 Å and in all of the Zr–Zr pairs at 8.69 Å. The spins form alternating (001) layers, 8.4 Å apart.", "This is the lowest state found from 15 collinear starts. The list's distances and energies, per U or Zr atom, are from rougher runs with fewer k-points, on the structure relaxed from parallel spins. With the full k-points, and relaxed only where that promised a gain, this state lies 0.6 meV per U or Zr atom below parallel spins. Relaxing this order promised next to no gain, so its structure is the one to which the parallel start relaxed. The list leaves out further states, from +9.0 up."]}}